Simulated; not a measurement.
{"formula": "KO2", "space_group": "I4/mmm", "property": "relaxed structure and ground state", "method": {"name": "vdW-DF2", "program": "VASP 6.6.1", "in_general": "The crystal is relaxed with density functional theory in VASP, a plane-wave PAW code, using vdW-DF2, a nonlocal van der Waals functional, with spin. DFT starts from a learned potential's guess (PET-MAD or PET-OMat) where that lies near the starting structure, and from the starting structure too where the guess goes far. A few collinear magnetic orders are tried wherever a moment survives, and the relaxation keeps the starting symmetry unless such an order lowers it. All this is at 0 K, for perfectly ordered crystals, without zero-point energy, spin–orbit coupling or a Hubbard U. VASP gives the energies, forces and stresses, and our own optimiser moves the atoms and the cell, with the stress corrected for the finite cutoff.", "caveats": ["The ground state's runs didn't search the filling of the open d or f shell, so a state of lower energy, perhaps with a gap, may have been missed."]}, "structure": {"cell": {"a": 3.932, "c": 6.772}, "sites": [["K", "2a", 0, 0, 0], ["O", "4e", 0, 0, 0.3981]], "relaxed_in": "vdW-DF2", "starting_structure": "a measured one from the Crystallography Open Database", "before_relaxation": {"space_group": "I4/mmm", "cell": {"a": 4.033, "c": 6.699}, "sites": [["K", "2a", 0, 0, 0], ["O", "4e", 0, 0, 0.4045]]}}, "values": {"volume_Å3_per_atom": 17.45, "density_g_per_cm3": 2.25, "formation_energy_eV_per_atom": -1.119, "band_gap_eV": 0.0, "magnetic_order": "ferromagnetic", "net_spin_moment_μB_per_formula_unit": 1.0, "largest_atomic_spin_moment_μB": 0.33}, "measured": ["Measured at an unlisted temperature: a = 4.033 Å and c = 6.699 Å (Abrahams and Kalnajs, Acta Crystallographica 8, 503, 1955; COD 2310803). The relaxed volume is 3.9% smaller. In the measured cell, the relaxed fractional coordinates put every atom within 0.05 Å of its measured place."], "notes_on_the_results": {"notes": ["Relaxed KO₂: space group I4/mmm, 3 atoms in the primitive cell, 17.45 Å³ per atom, 2.25 g/cm³", "Neighbours: K has 10 O (2 at 2.70 and 8 at 2.86 Å). O has 1 O at 1.38 Å and 5 K (1 at 2.70 and 4 at 2.86 Å). The shortest K–K distance is 3.93 Å.", "Formation energy: −1.119 eV per atom, from bcc K (space group Im-3m) and O₂ molecules.", "Magnetism: ferromagnetic, with a net moment of 1.00 μB per formula unit (μ₀M = 0.223 T). The moments within atomic spheres, whose radii are about 0.4 of each atom's shortest bond and so grow with it, are O 0.33 μB.", "This is the lowest state found from six collinear starts. On the structure relaxed from parallel spins, rougher runs with fewer k-points give the states these energies in meV per O, by the share of O–O pairs that are opposed: parallel, 0; 1/4 at 3.43 Å and half at 3.93 Å, +11.8; half at 3.43 Å and half at 3.93 Å, +19.1; half at 3.43 Å and all at 3.93 Å, +37. With each relaxed and with the full k-points, the best other state of short period lies 14.3 meV per O higher. An order that turns over less often, as with two layers up and two down, or unevenly, as with one spin in four, lies closer to parallel spins, at +12.3 meV per O with the full k-points, but isn't counted as the best other state. The list leaves out further states, from +44 up.", "Band gap (vdW-DF2): none, so it is a metal. The density of states at the Fermi level, averaged over about 0.1 eV, is 0.85 per eV per atom. Its spin polarisation is 100%, in favour of the minority spin. It is a half-metal: the majority spin has a gap of 4.65 eV, with the Fermi level 0.65 eV above the gap's lower edge. But its O₂ or O₃ groups have unpaired electrons, which vdW-DF2 spreads into a band. The superoxides of K, Rb and Cs are really insulators (Kováčik et al., 2012, arXiv:1206.1423), and this crystal may well be one too."]}, "run_times": {"this_calculation": ["VASP, vdW-DF2 single point, 10 runs: from 13 s (3 atoms, 5×5×5 k-mesh, spin-polarised, light settings) to 5.8 min (12 atoms, 512 k-points, spin-polarised) on 16 vCPUs, summing to 14 min.", "The learned potential PET-OMat, finite-difference Hessian to precondition DFT's relaxation, 4 runs: from 7 s to 7 s (both of those: 3 atoms) on 4 vCPUs (Intel Xeon), summing to 28 s.", "VASP, vdW-DF2 relaxation, 4 runs (spin-polarised): from 69 s (3 atoms, 432 k-points, 4 steps) to 4.7 min (6 atoms, 240 k-points, 4 steps) on 16 vCPUs, summing to 10 min.", "VASP, vdW-DF2 single point with band energies (3 atoms, 2,048 k-points, bands at 222 k-points, spin-polarised): 85 s on 16 vCPUs (AMD EPYC).", "Together these used 6.9 vCPU-hours."]}}